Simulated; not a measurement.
{"formula": "KSbS2", "space_group": "C2/c", "property": "Mössbauer parameters", "of": {"nucleus": "121Sb"}, "method": {"name": "r²SCAN+rVV10", "program": "dft", "known_error": "In our tests its isomer shifts missed 16 measured ones by 0.5 mm/s on average, and its quadrupole couplings missed 83 measured ones of various elements, three of them Sb's, by 10% in the median."}, "notes": ["The parameters are for atoms at rest. Velocities are for the γ ray of 37.13 keV. The coupling is eQVzz, for the ground level's tabulated quadrupole moment Q of −543 mb (Stone, IAEA, INDC(NDS)-0833, 2021).", "The isomer shift is against InSb, from the density at the nucleus by a straight line that is fitted to the measured shifts of 16 sites. In our tests that line put InSb itself at +0.47 mm/s, and not at zero. How well it ranks similar crystals hasn't been tested.", "Spin–orbit coupling is left out, which can move the gradients at and beside Sb. In our tests it moved some heavy elements' by next to nothing, and Bi's in Bi₂Se₃ by over half.", "The remaining notes are on the crystal's structure and ground state.", "The gap in r²SCAN+rVV10 is typically 20 to 30% too narrow, by our tests."], "values": {"sites": {"Sb": {"isomer_shift_mm_per_s": -4.15, "quadrupole_coupling_mm_per_s": 11.22, "Vzz_1e21_V_per_m2": -25.6, "asymmetry": 0.73, "Vzz_axis": "along b"}}}, "structure": {"cell": {"a": 8.845, "b": 8.908, "c": 6.871, "beta": 122.15}, "sites": [["K", "4e", 0, 0.14, 0.25], ["Sb", "4e", 0, 0.5962, 0.25], ["S", "8f", 0.2037, 0.425, 0.2235]], "relaxed_in": "r²SCAN+rVV10", "starting_structure": "a calculated one from the Materials Project"}, "ground_state": {"method": "r²SCAN+rVV10", "program": "dft", "energy_above_hull_meV_per_atom": 0, "magnetic_order": "none"}, "notes_on_the_results": {"notes": ["By Löwdin's projections, Sb's valence shell holds 1.78 s and 2.48 p electrons, of which the p orbital along the axis of Vzz holds 1.00 electrons, and the two across it 0.74 each on average. These counts move charge from anions to cations, so they compare only between sites with like neighbours, and to about 0.03 electron. In our tests such counts followed large changes of a gradient, but not always those of about 10%. In a few test crystals an s electron was worth about −19 mm/s of shift, and a p electron +1."]}, "run_times": {"this_property": ["r²SCAN+rVV10 single point with electric field gradients (8 atoms, 175 k-points): 14 s on 4 vCPUs (AMD EPYC).", "r²SCAN+rVV10 single point (8 atoms, 175 k-points): 23 s on 4 vCPUs (AMD EPYC).", "Together these used 2.5 vCPU-minutes."]}}